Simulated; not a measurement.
{"series": "Single H atoms in oxygen vacancies in amorphous In–Al–Zn oxide (In:Al:Zn = 3:1:2)", "what_changes": "the site, named by the metals about the O that was taken out", "about": "These values are gathered from the members' own records, and the series may have further members that aren't given here. A pair of members is compared in the methods that have both. The methods disagree on it if two put it in opposite orders, each by more than any stated margin, and it's otherwise too close to tell if one is within that margin. Signs are counted likewise. A percentage is null where the mean size is within the margin. Agreement between methods doesn't show that they're right.", "quantities": [{"quantity": "the level (+1/−1) from the conduction edge, in eV", "methods_and_checks": ["Plane-wave PAW DFT, in periodic amorphous cells of 52 to 72 metal atoms that a learned potential quenched and r²SCAN relaxed. r²SCAN found the structures, and the hybrids are single points there. DD-PBE0 has 1/ε∞ of exact exchange, and HISS is a double range-separated hybrid. \"HSE06, relaxed\" is no single point, but has each structure converged again in HSE06. At each charge DFT relaxed starting structures about the site, and for a full shell that stayed there a learned potential proposed more. The lowest form at the site was taken, which needn't be the lowest in the cell. Where hops were searched, it then settled, step by step, into any lower minimum that it reaches with its electrons kept, either over less than 0.2 eV or, if that minimum is no hop away, by a way no higher than its lowest hop. Values are for the settled form unless they say otherwise. Only forms with the H on metal were searched, and a hydroxyl beside trapped electrons may lie lower, as one did by 1.1 eV in r²SCAN in a cell of amorphous SnO₂. Further electrons count as the defect's if a metal within 4.2 Å of the H has a good share of them, so their trap may be a new bond beside it. Some starts at −1 moved metals, an O or the H by 1 to 3 Å to make room for one, and how fast such a form arises is unknown. The learned potential followed up only the first round of those starts, and only where that gave a new or lower form. A formation energy has the Fermi level at the conduction edge, counts O from ½O₂ and H from ½H₂ at rest, and has Kumagai and Oba's correction for a charge's images. A level (q/q′) is the Fermi level at which those charges tie. Levels are counted from the same method's conduction edge in the perfect cell, with its atoms at rest, so a negative one is in the gap and a positive one in the band. A site that has no such form, as one that traps nothing, has no value. A random sample of defects was repeated, across some tens of amorphous oxides of In or Sn with various other cations. From each method's conduction edge, 136 levels lay on average 0.53 eV higher in r²SCAN than in the RPA with G₀W₀'s edge, and 0.38 higher in HSE06 (20 and 14% of G₀W₀'s gap). DD-PBE0's and HISS's differed from the RPA's by 2 and 4% of it (root mean squares), though their gaps are 19 and 23% wider. None of those was a one-electron level, or that of a hydroxyl's own search. Shallow forms may ionise in a larger cell. Nothing that this method gives for defects in this film has been checked against measurements. Against six measured amorphous oxides with Sn or Mg, HSE06's gaps were on average 31% too narrow, and HISS's and DD-PBE0's 12 and 15% off (root mean squares). What follows is of the same method in oxides of In, Ga and Zn alone. We found no measured thermodynamic level or formation energy of this defect in an amorphous film, so those and their trends with composition are unchecked. In crystalline ZnO, r²SCAN makes H on an O site a shallow donor, as is observed. Five of hydrogen's harmonic wavenumbers in crystalline ZnO and In₂O₃ were 5.3% from measured ones in r²SCAN (root mean square, with the stretches' anharmonicity taken out), which just misses our bar of 5%. This defect's two were 8% low and 5% high. HSE06's gap of amorphous InGaZnO₄ is 21% under measured ones, and DD-PBE0's and HISS's are 8 to 9% over."], "members": [{"member": "cell 1, site 124 (In3Zn)", "note": "Its trapped form is shallow in r²SCAN.", "r²SCAN": 1.02, "HSE06": 0.84, "DD-PBE0": 0.46, "HISS": 0.57, "HSE06, relaxed": 0.8}, {"member": "cell 1, site 139 (In3Zn)", "note": "Its defect led to a lower form of the cell. Its trapped form is shallow in r²SCAN.", "r²SCAN": 0.6, "HSE06": 0.44, "DD-PBE0": 0.05, "HISS": 0.15, "HSE06, relaxed": 0.4}, {"member": "cell 2, site 101 (In3Al)", "r²SCAN": 0.75, "HSE06": 0.62, "DD-PBE0": 0.24, "HISS": 0.31, "HSE06, relaxed": 0.57}, {"member": "cell 2, site 83 (In2Zn)", "note": "Its trapped form is shallow in r²SCAN.", "r²SCAN": 0.77, "HSE06": 0.54, "DD-PBE0": 0.15, "HISS": 0.17, "HSE06, relaxed": 0.51}, {"member": "cell 3, site 69 (In3Zn)", "r²SCAN": 0.54, "HSE06": 0.38, "DD-PBE0": 0.0, "HISS": 0.13, "HSE06, relaxed": 0.35}, {"member": "cell 3, site 85 (Al2)", "r²SCAN": 0.76, "HSE06": 0.59, "DD-PBE0": 0.23, "HISS": 0.42, "HSE06, relaxed": 0.56}, {"member": "cell 4, site 138 (In3Zn)", "r²SCAN": 0.81, "HSE06": 0.64, "DD-PBE0": 0.26, "HISS": 0.37}, {"member": "cell 4, site 86 (InZn3)", "r²SCAN": 0.92, "HSE06": 0.72, "DD-PBE0": 0.34, "HISS": 0.43, "HSE06, relaxed": 0.7}, {"member": "cell 5, site 128 (In3)", "note": "Its trapped form is shallow in r²SCAN.", "r²SCAN": 0.98, "HSE06": 0.77, "DD-PBE0": 0.38, "HISS": 0.48, "HSE06, relaxed": 0.71}, {"member": "cell 5, site 66 (Al2Zn)", "note": "Its trapped form is shallow in r²SCAN.", "r²SCAN": 0.9, "HSE06": 0.68, "DD-PBE0": 0.29, "HISS": 0.31, "HSE06, relaxed": 0.59}, {"member": "cell 6, site 78 (In2Zn)", "r²SCAN": 0.59, "HSE06": 0.4, "DD-PBE0": 0.01, "HISS": 0.07, "HSE06, relaxed": 0.36}, {"member": "cell 6, site 90 (In3Zn)", "note": "Its trapped form is shallow in r²SCAN.", "r²SCAN": 0.79, "HSE06": 0.62, "DD-PBE0": 0.23, "HISS": 0.25, "HSE06, relaxed": 0.58}], "agreement": {"margin": 0.05, "all methods": {"on_each_member's_sign": {"agree": 9, "disagree": 0, "too_close_to_tell": 3}, "on_each_pair's_order": {"agree": 43, "disagree": 2, "too_close_to_tell": 21}}, "HSE06 against r²SCAN": {"on_each_member's_sign": {"agree": 12, "disagree": 0}, "on_each_pair's_order": {"agree": 50, "disagree": 0, "too_close_to_tell": 16}, "mean_difference": -0.182, "mean_absolute_difference_as_percent_of_the_mean_size": 23.2, "mean_absolute_difference_in_changes_between_members_as_percent_of_their_mean_size": 18.5}, "DD-PBE0 against r²SCAN": {"on_each_member's_sign": {"agree": 9, "disagree": 0, "too_close_to_tell": 3}, "on_each_pair's_order": {"agree": 48, "disagree": 0, "too_close_to_tell": 18}, "mean_difference": -0.566, "mean_absolute_difference_as_percent_of_the_mean_size": 72.0, "mean_absolute_difference_in_changes_between_members_as_percent_of_their_mean_size": 21.7}, "HISS against r²SCAN": {"on_each_member's_sign": {"agree": 12, "disagree": 0}, "on_each_pair's_order": {"agree": 45, "disagree": 2, "too_close_to_tell": 19}, "mean_difference": -0.481, "mean_absolute_difference_as_percent_of_the_mean_size": 61.2, "mean_absolute_difference_in_changes_between_members_as_percent_of_their_mean_size": 48.3}, "HSE06, relaxed against r²SCAN": {"on_each_member's_sign": {"agree": 11, "disagree": 0}, "on_each_pair's_order": {"agree": 40, "disagree": 0, "too_close_to_tell": 15}, "mean_difference": -0.226, "mean_absolute_difference_as_percent_of_the_mean_size": 28.9, "mean_absolute_difference_in_changes_between_members_as_percent_of_their_mean_size": 23.2}}}, {"quantity": "the level (+1/−1) from the conduction edge once each charge has made the most downhill of its lowest few hops, if any, in eV", "methods_and_checks": ["Plane-wave PAW DFT, in periodic amorphous cells of 52 to 72 metal atoms that a learned potential quenched and r²SCAN relaxed. r²SCAN found the structures, and the hybrids are single points there. DD-PBE0 has 1/ε∞ of exact exchange, and HISS is a double range-separated hybrid. \"HSE06, relaxed\" is no single point, but has each structure converged again in HSE06. At each charge DFT relaxed starting structures about the site, and for a full shell that stayed there a learned potential proposed more. The lowest form at the site was taken, which needn't be the lowest in the cell. Where hops were searched, it then settled, step by step, into any lower minimum that it reaches with its electrons kept, either over less than 0.2 eV or, if that minimum is no hop away, by a way no higher than its lowest hop. Values are for the settled form unless they say otherwise. Only forms with the H on metal were searched, and a hydroxyl beside trapped electrons may lie lower, as one did by 1.1 eV in r²SCAN in a cell of amorphous SnO₂. Further electrons count as the defect's if a metal within 4.2 Å of the H has a good share of them, so their trap may be a new bond beside it. Some starts at −1 moved metals, an O or the H by 1 to 3 Å to make room for one, and how fast such a form arises is unknown. The learned potential followed up only the first round of those starts, and only where that gave a new or lower form. A formation energy has the Fermi level at the conduction edge, counts O from ½O₂ and H from ½H₂ at rest, and has Kumagai and Oba's correction for a charge's images. A level (q/q′) is the Fermi level at which those charges tie. Levels are counted from the same method's conduction edge in the perfect cell, with its atoms at rest, so a negative one is in the gap and a positive one in the band. A site that has no such form, as one that traps nothing, has no value. A random sample of defects was repeated, across some tens of amorphous oxides of In or Sn with various other cations. From each method's conduction edge, 136 levels lay on average 0.53 eV higher in r²SCAN than in the RPA with G₀W₀'s edge, and 0.38 higher in HSE06 (20 and 14% of G₀W₀'s gap). DD-PBE0's and HISS's differed from the RPA's by 2 and 4% of it (root mean squares), though their gaps are 19 and 23% wider. None of those was a one-electron level, or that of a hydroxyl's own search. Shallow forms may ionise in a larger cell. Nothing that this method gives for defects in this film has been checked against measurements. Against six measured amorphous oxides with Sn or Mg, HSE06's gaps were on average 31% too narrow, and HISS's and DD-PBE0's 12 and 15% off (root mean squares). What follows is of the same method in oxides of In, Ga and Zn alone. We found no measured thermodynamic level or formation energy of this defect in an amorphous film, so those and their trends with composition are unchecked. In crystalline ZnO, r²SCAN makes H on an O site a shallow donor, as is observed. Five of hydrogen's harmonic wavenumbers in crystalline ZnO and In₂O₃ were 5.3% from measured ones in r²SCAN (root mean square, with the stretches' anharmonicity taken out), which just misses our bar of 5%. This defect's two were 8% low and 5% high. HSE06's gap of amorphous InGaZnO₄ is 21% under measured ones, and DD-PBE0's and HISS's are 8 to 9% over."], "members": [{"member": "cell 1, site 124 (In3Zn)", "note": "Its trapped form is shallow in r²SCAN.", "r²SCAN": 1.02, "HSE06": 0.84, "DD-PBE0": 0.46, "HISS": 0.57, "HSE06, relaxed": 0.8}, {"member": "cell 1, site 139 (In3Zn)", "note": "Its defect led to a lower form of the cell. Its trapped form is shallow in r²SCAN.", "r²SCAN": 0.6, "HSE06": 0.44, "DD-PBE0": 0.05, "HISS": 0.15, "HSE06, relaxed": 0.4}, {"member": "cell 2, site 101 (In3Al)", "r²SCAN": 0.8, "HSE06": 0.72, "DD-PBE0": 0.33, "HISS": 0.4, "HSE06, relaxed": 0.68}, {"member": "cell 2, site 83 (In2Zn)", "note": "Its trapped form is shallow in r²SCAN.", "r²SCAN": 1.36, "HSE06": 1.2, "DD-PBE0": 0.81, "HISS": 0.87, "HSE06, relaxed": 1.17}, {"member": "cell 3, site 69 (In3Zn)", "r²SCAN": 1.17, "HSE06": 1.06, "DD-PBE0": 0.65, "HISS": 0.67, "HSE06, relaxed": 1.03}, {"member": "cell 3, site 85 (Al2)", "r²SCAN": 0.76, "HSE06": 0.59, "DD-PBE0": 0.23, "HISS": 0.42, "HSE06, relaxed": 0.56}, {"member": "cell 4, site 138 (In3Zn)", "r²SCAN": 1.17, "HSE06": 1.08, "DD-PBE0": 0.7, "HISS": 0.77, "HSE06, relaxed": 1.04}, {"member": "cell 4, site 86 (InZn3)", "r²SCAN": 0.92, "HSE06": 0.72, "DD-PBE0": 0.34, "HISS": 0.43, "HSE06, relaxed": 0.7}, {"member": "cell 5, site 128 (In3)", "note": "Its trapped form is shallow in r²SCAN.", "r²SCAN": 0.98, "HSE06": 0.77, "DD-PBE0": 0.38, "HISS": 0.48, "HSE06, relaxed": 0.71}, {"member": "cell 5, site 66 (Al2Zn)", "note": "Its trapped form is shallow in r²SCAN.", "r²SCAN": 0.96, "HSE06": 0.82, "DD-PBE0": 0.43, "HISS": 0.52, "HSE06, relaxed": 0.73}, {"member": "cell 6, site 78 (In2Zn)", "r²SCAN": 0.64, "HSE06": 0.51, "DD-PBE0": 0.11, "HISS": 0.15, "HSE06, relaxed": 0.47}, {"member": "cell 6, site 90 (In3Zn)", "note": "Its trapped form is shallow in r²SCAN.", "r²SCAN": 1.11, "HSE06": 1.03, "DD-PBE0": 0.63, "HISS": 0.59, "HSE06, relaxed": 0.99}], "agreement": {"margin": 0.05, "all methods": {"on_each_member's_sign": {"agree": 11, "disagree": 0, "too_close_to_tell": 1}, "on_each_pair's_order": {"agree": 51, "disagree": 0, "too_close_to_tell": 15}}, "HSE06 against r²SCAN": {"on_each_member's_sign": {"agree": 12, "disagree": 0}, "on_each_pair's_order": {"agree": 54, "disagree": 0, "too_close_to_tell": 12}, "mean_difference": -0.143, "mean_absolute_difference_as_percent_of_the_mean_size": 14.9, "mean_absolute_difference_in_changes_between_members_as_percent_of_their_mean_size": 19.9}, "DD-PBE0 against r²SCAN": {"on_each_member's_sign": {"agree": 11, "disagree": 0, "too_close_to_tell": 1}, "on_each_pair's_order": {"agree": 55, "disagree": 0, "too_close_to_tell": 11}, "mean_difference": -0.531, "mean_absolute_difference_as_percent_of_the_mean_size": 55.4, "mean_absolute_difference_in_changes_between_members_as_percent_of_their_mean_size": 17.9}, "HISS against r²SCAN": {"on_each_member's_sign": {"agree": 12, "disagree": 0}, "on_each_pair's_order": {"agree": 55, "disagree": 0, "too_close_to_tell": 11}, "mean_difference": -0.456, "mean_absolute_difference_as_percent_of_the_mean_size": 47.6, "mean_absolute_difference_in_changes_between_members_as_percent_of_their_mean_size": 22.3}, "HSE06, relaxed against r²SCAN": {"on_each_member's_sign": {"agree": 12, "disagree": 0}, "on_each_pair's_order": {"agree": 54, "disagree": 0, "too_close_to_tell": 12}, "mean_difference": -0.184, "mean_absolute_difference_as_percent_of_the_mean_size": 19.2, "mean_absolute_difference_in_changes_between_members_as_percent_of_their_mean_size": 21.1}}}, {"quantity": "the formation energy at charge +1, in eV", "methods_and_checks": ["Plane-wave PAW DFT, in periodic amorphous cells of 52 to 72 metal atoms that a learned potential quenched and r²SCAN relaxed. r²SCAN found the structures, and the hybrids are single points there. DD-PBE0 has 1/ε∞ of exact exchange, and HISS is a double range-separated hybrid. \"HSE06, relaxed\" is no single point, but has each structure converged again in HSE06. At each charge DFT relaxed starting structures about the site, and for a full shell that stayed there a learned potential proposed more. The lowest form at the site was taken, which needn't be the lowest in the cell. Where hops were searched, it then settled, step by step, into any lower minimum that it reaches with its electrons kept, either over less than 0.2 eV or, if that minimum is no hop away, by a way no higher than its lowest hop. Values are for the settled form unless they say otherwise. Only forms with the H on metal were searched, and a hydroxyl beside trapped electrons may lie lower, as one did by 1.1 eV in r²SCAN in a cell of amorphous SnO₂. Further electrons count as the defect's if a metal within 4.2 Å of the H has a good share of them, so their trap may be a new bond beside it. Some starts at −1 moved metals, an O or the H by 1 to 3 Å to make room for one, and how fast such a form arises is unknown. The learned potential followed up only the first round of those starts, and only where that gave a new or lower form. A formation energy has the Fermi level at the conduction edge, counts O from ½O₂ and H from ½H₂ at rest, and has Kumagai and Oba's correction for a charge's images. A level (q/q′) is the Fermi level at which those charges tie. Levels are counted from the same method's conduction edge in the perfect cell, with its atoms at rest, so a negative one is in the gap and a positive one in the band. A site that has no such form, as one that traps nothing, has no value. A random sample of defects was repeated, across some tens of amorphous oxides of In or Sn with various other cations. From each method's conduction edge, 136 levels lay on average 0.53 eV higher in r²SCAN than in the RPA with G₀W₀'s edge, and 0.38 higher in HSE06 (20 and 14% of G₀W₀'s gap). DD-PBE0's and HISS's differed from the RPA's by 2 and 4% of it (root mean squares), though their gaps are 19 and 23% wider. None of those was a one-electron level, or that of a hydroxyl's own search. Shallow forms may ionise in a larger cell. Nothing that this method gives for defects in this film has been checked against measurements. Against six measured amorphous oxides with Sn or Mg, HSE06's gaps were on average 31% too narrow, and HISS's and DD-PBE0's 12 and 15% off (root mean squares). What follows is of the same method in oxides of In, Ga and Zn alone. We found no measured thermodynamic level or formation energy of this defect in an amorphous film, so those and their trends with composition are unchecked. In crystalline ZnO, r²SCAN makes H on an O site a shallow donor, as is observed. Five of hydrogen's harmonic wavenumbers in crystalline ZnO and In₂O₃ were 5.3% from measured ones in r²SCAN (root mean square, with the stretches' anharmonicity taken out), which just misses our bar of 5%. This defect's two were 8% low and 5% high. HSE06's gap of amorphous InGaZnO₄ is 21% under measured ones, and DD-PBE0's and HISS's are 8 to 9% over."], "members": [{"member": "cell 1, site 124 (In3Zn)", "r²SCAN": 3.06, "HSE06": 3.01, "DD-PBE0": 3.42, "HISS": 3.59, "HSE06, relaxed": 3.04}, {"member": "cell 1, site 139 (In3Zn)", "note": "Its defect led to a lower form of the cell.", "r²SCAN": 3.0, "HSE06": 2.83, "DD-PBE0": 3.21, "HISS": 3.24, "HSE06, relaxed": 2.85}, {"member": "cell 2, site 101 (In3Al)", "r²SCAN": 2.78, "HSE06": 2.71, "DD-PBE0": 3.12, "HISS": 3.35, "HSE06, relaxed": 2.75}, {"member": "cell 2, site 83 (In2Zn)", "r²SCAN": 3.14, "HSE06": 3.17, "DD-PBE0": 3.59, "HISS": 3.85, "HSE06, relaxed": 3.2}, {"member": "cell 3, site 69 (In3Zn)", "r²SCAN": 3.58, "HSE06": 3.57, "DD-PBE0": 3.98, "HISS": 4.15, "HSE06, relaxed": 3.58}, {"member": "cell 3, site 85 (Al2)", "r²SCAN": 3.65, "HSE06": 3.69, "DD-PBE0": 4.1, "HISS": 4.3, "HSE06, relaxed": 3.72}, {"member": "cell 4, site 138 (In3Zn)", "r²SCAN": 2.58, "HSE06": 2.58, "DD-PBE0": 2.99, "HISS": 3.14}, {"member": "cell 4, site 86 (InZn3)", "r²SCAN": 3.16, "HSE06": 3.11, "DD-PBE0": 3.51, "HISS": 3.59, "HSE06, relaxed": 3.12}, {"member": "cell 5, site 128 (In3)", "r²SCAN": 2.69, "HSE06": 2.76, "DD-PBE0": 3.2, "HISS": 3.45, "HSE06, relaxed": 2.83}, {"member": "cell 5, site 66 (Al2Zn)", "r²SCAN": 4.5, "HSE06": 4.66, "DD-PBE0": 5.13, "HISS": 5.55, "HSE06, relaxed": 4.76}, {"member": "cell 6, site 78 (In2Zn)", "r²SCAN": 2.64, "HSE06": 2.65, "DD-PBE0": 3.06, "HISS": 3.24, "HSE06, relaxed": 2.68}, {"member": "cell 6, site 90 (In3Zn)", "r²SCAN": 3.01, "HSE06": 2.91, "DD-PBE0": 3.32, "HISS": 3.54, "HSE06, relaxed": 2.91}], "agreement": {"margin": 0.05, "all methods": {"on_each_member's_sign": {"agree": 12, "disagree": 0}, "on_each_pair's_order": {"agree": 56, "disagree": 3, "too_close_to_tell": 7}}, "HSE06 against r²SCAN": {"on_each_member's_sign": {"agree": 12, "disagree": 0}, "on_each_pair's_order": {"agree": 61, "disagree": 0, "too_close_to_tell": 5}, "mean_difference": -0.0117, "mean_absolute_difference_as_percent_of_the_mean_size": 2.0, "mean_absolute_difference_in_changes_between_members_as_percent_of_their_mean_size": 16.8}, "DD-PBE0 against r²SCAN": {"on_each_member's_sign": {"agree": 12, "disagree": 0}, "on_each_pair's_order": {"agree": 60, "disagree": 1, "too_close_to_tell": 5}, "mean_difference": 0.403, "mean_absolute_difference_as_percent_of_the_mean_size": 12.8, "mean_absolute_difference_in_changes_between_members_as_percent_of_their_mean_size": 20.3}, "HISS against r²SCAN": {"on_each_member's_sign": {"agree": 12, "disagree": 0}, "on_each_pair's_order": {"agree": 56, "disagree": 3, "too_close_to_tell": 7}, "mean_difference": 0.6, "mean_absolute_difference_as_percent_of_the_mean_size": 19.1, "mean_absolute_difference_in_changes_between_members_as_percent_of_their_mean_size": 35.7}, "HSE06, relaxed against r²SCAN": {"on_each_member's_sign": {"agree": 11, "disagree": 0}, "on_each_pair's_order": {"agree": 49, "disagree": 1, "too_close_to_tell": 5}, "mean_difference": 0.0209, "mean_absolute_difference_as_percent_of_the_mean_size": 2.6, "mean_absolute_difference_in_changes_between_members_as_percent_of_their_mean_size": 22.4}}}, {"quantity": "the formation energy at charge −1, in eV", "methods_and_checks": ["Plane-wave PAW DFT, in periodic amorphous cells of 52 to 72 metal atoms that a learned potential quenched and r²SCAN relaxed. r²SCAN found the structures, and the hybrids are single points there. DD-PBE0 has 1/ε∞ of exact exchange, and HISS is a double range-separated hybrid. \"HSE06, relaxed\" is no single point, but has each structure converged again in HSE06. At each charge DFT relaxed starting structures about the site, and for a full shell that stayed there a learned potential proposed more. The lowest form at the site was taken, which needn't be the lowest in the cell. Where hops were searched, it then settled, step by step, into any lower minimum that it reaches with its electrons kept, either over less than 0.2 eV or, if that minimum is no hop away, by a way no higher than its lowest hop. Values are for the settled form unless they say otherwise. Only forms with the H on metal were searched, and a hydroxyl beside trapped electrons may lie lower, as one did by 1.1 eV in r²SCAN in a cell of amorphous SnO₂. Further electrons count as the defect's if a metal within 4.2 Å of the H has a good share of them, so their trap may be a new bond beside it. Some starts at −1 moved metals, an O or the H by 1 to 3 Å to make room for one, and how fast such a form arises is unknown. The learned potential followed up only the first round of those starts, and only where that gave a new or lower form. A formation energy has the Fermi level at the conduction edge, counts O from ½O₂ and H from ½H₂ at rest, and has Kumagai and Oba's correction for a charge's images. A level (q/q′) is the Fermi level at which those charges tie. Levels are counted from the same method's conduction edge in the perfect cell, with its atoms at rest, so a negative one is in the gap and a positive one in the band. A site that has no such form, as one that traps nothing, has no value. A random sample of defects was repeated, across some tens of amorphous oxides of In or Sn with various other cations. From each method's conduction edge, 136 levels lay on average 0.53 eV higher in r²SCAN than in the RPA with G₀W₀'s edge, and 0.38 higher in HSE06 (20 and 14% of G₀W₀'s gap). DD-PBE0's and HISS's differed from the RPA's by 2 and 4% of it (root mean squares), though their gaps are 19 and 23% wider. None of those was a one-electron level, or that of a hydroxyl's own search. Shallow forms may ionise in a larger cell. Nothing that this method gives for defects in this film has been checked against measurements. Against six measured amorphous oxides with Sn or Mg, HSE06's gaps were on average 31% too narrow, and HISS's and DD-PBE0's 12 and 15% off (root mean squares). What follows is of the same method in oxides of In, Ga and Zn alone. We found no measured thermodynamic level or formation energy of this defect in an amorphous film, so those and their trends with composition are unchecked. In crystalline ZnO, r²SCAN makes H on an O site a shallow donor, as is observed. Five of hydrogen's harmonic wavenumbers in crystalline ZnO and In₂O₃ were 5.3% from measured ones in r²SCAN (root mean square, with the stretches' anharmonicity taken out), which just misses our bar of 5%. This defect's two were 8% low and 5% high. HSE06's gap of amorphous InGaZnO₄ is 21% under measured ones, and DD-PBE0's and HISS's are 8 to 9% over."], "members": [{"member": "cell 1, site 124 (In3Zn)", "note": "Its trapped form is shallow in r²SCAN.", "r²SCAN": 5.1, "HSE06": 4.69, "DD-PBE0": 4.34, "HISS": 4.72, "HSE06, relaxed": 4.63}, {"member": "cell 1, site 139 (In3Zn)", "note": "Its defect led to a lower form of the cell. Its trapped form is shallow in r²SCAN.", "r²SCAN": 4.21, "HSE06": 3.7, "DD-PBE0": 3.31, "HISS": 3.55, "HSE06, relaxed": 3.66}, {"member": "cell 2, site 101 (In3Al)", "r²SCAN": 4.28, "HSE06": 3.94, "DD-PBE0": 3.59, "HISS": 3.97, "HSE06, relaxed": 3.89}, {"member": "cell 2, site 83 (In2Zn)", "note": "Its trapped form is shallow in r²SCAN.", "r²SCAN": 4.68, "HSE06": 4.25, "DD-PBE0": 3.89, "HISS": 4.19, "HSE06, relaxed": 4.22}, {"member": "cell 3, site 69 (In3Zn)", "r²SCAN": 4.66, "HSE06": 4.32, "DD-PBE0": 3.98, "HISS": 4.4, "HSE06, relaxed": 4.29}, {"member": "cell 3, site 85 (Al2)", "r²SCAN": 5.17, "HSE06": 4.87, "DD-PBE0": 4.57, "HISS": 5.14, "HSE06, relaxed": 4.83}, {"member": "cell 4, site 138 (In3Zn)", "r²SCAN": 4.2, "HSE06": 3.86, "DD-PBE0": 3.51, "HISS": 3.87, "HSE06, relaxed": 3.82}, {"member": "cell 4, site 86 (InZn3)", "r²SCAN": 5.0, "HSE06": 4.54, "DD-PBE0": 4.18, "HISS": 4.45, "HSE06, relaxed": 4.52}, {"member": "cell 5, site 128 (In3)", "note": "Its trapped form is shallow in r²SCAN.", "r²SCAN": 4.64, "HSE06": 4.3, "DD-PBE0": 3.97, "HISS": 4.4, "HSE06, relaxed": 4.26}, {"member": "cell 5, site 66 (Al2Zn)", "note": "Its trapped form is shallow in r²SCAN.", "r²SCAN": 6.3, "HSE06": 6.03, "DD-PBE0": 5.7, "HISS": 6.17, "HSE06, relaxed": 5.95}, {"member": "cell 6, site 78 (In2Zn)", "r²SCAN": 3.83, "HSE06": 3.44, "DD-PBE0": 3.08, "HISS": 3.37, "HSE06, relaxed": 3.4}, {"member": "cell 6, site 90 (In3Zn)", "note": "Its trapped form is shallow in r²SCAN.", "r²SCAN": 4.59, "HSE06": 4.15, "DD-PBE0": 3.78, "HISS": 4.03, "HSE06, relaxed": 4.08}], "agreement": {"margin": 0.05, "all methods": {"on_each_member's_sign": {"agree": 12, "disagree": 0}, "on_each_pair's_order": {"agree": 59, "disagree": 0, "too_close_to_tell": 7}}, "HSE06 against r²SCAN": {"on_each_member's_sign": {"agree": 12, "disagree": 0}, "on_each_pair's_order": {"agree": 61, "disagree": 0, "too_close_to_tell": 5}, "mean_difference": -0.381, "mean_absolute_difference_as_percent_of_the_mean_size": 8.1, "mean_absolute_difference_in_changes_between_members_as_percent_of_their_mean_size": 11.9}, "DD-PBE0 against r²SCAN": {"on_each_member's_sign": {"agree": 12, "disagree": 0}, "on_each_pair's_order": {"agree": 61, "disagree": 0, "too_close_to_tell": 5}, "mean_difference": -0.73, "mean_absolute_difference_as_percent_of_the_mean_size": 15.5, "mean_absolute_difference_in_changes_between_members_as_percent_of_their_mean_size": 15.4}, "HISS against r²SCAN": {"on_each_member's_sign": {"agree": 12, "disagree": 0}, "on_each_pair's_order": {"agree": 59, "disagree": 0, "too_close_to_tell": 7}, "mean_difference": -0.367, "mean_absolute_difference_as_percent_of_the_mean_size": 7.8, "mean_absolute_difference_in_changes_between_members_as_percent_of_their_mean_size": 31.8}, "HSE06, relaxed against r²SCAN": {"on_each_member's_sign": {"agree": 12, "disagree": 0}, "on_each_pair's_order": {"agree": 61, "disagree": 0, "too_close_to_tell": 5}, "mean_difference": -0.426, "mean_absolute_difference_as_percent_of_the_mean_size": 9.0, "mean_absolute_difference_in_changes_between_members_as_percent_of_their_mean_size": 11.4}}}, {"quantity": "the energy of filling the same site's vacancy from H₂, from charge 0 to +1, for each H and with electrons at the conduction edge, in eV", "methods_and_checks": ["Plane-wave PAW DFT, in periodic amorphous cells of 52 to 72 metal atoms that a learned potential quenched and r²SCAN relaxed. r²SCAN found the structures, and the hybrids are single points there. DD-PBE0 has 1/ε∞ of exact exchange, and HISS is a double range-separated hybrid. \"HSE06, relaxed\" is no single point, but has each structure converged again in HSE06. At each charge DFT relaxed starting structures about the site, and for a full shell that stayed there a learned potential proposed more. The lowest form at the site was taken, which needn't be the lowest in the cell. Where hops were searched, it then settled, step by step, into any lower minimum that it reaches with its electrons kept, either over less than 0.2 eV or, if that minimum is no hop away, by a way no higher than its lowest hop. Values are for the settled form unless they say otherwise. Only forms with the H on metal were searched, and a hydroxyl beside trapped electrons may lie lower, as one did by 1.1 eV in r²SCAN in a cell of amorphous SnO₂. Further electrons count as the defect's if a metal within 4.2 Å of the H has a good share of them, so their trap may be a new bond beside it. Some starts at −1 moved metals, an O or the H by 1 to 3 Å to make room for one, and how fast such a form arises is unknown. The learned potential followed up only the first round of those starts, and only where that gave a new or lower form. A formation energy has the Fermi level at the conduction edge, counts O from ½O₂ and H from ½H₂ at rest, and has Kumagai and Oba's correction for a charge's images. A level (q/q′) is the Fermi level at which those charges tie. Levels are counted from the same method's conduction edge in the perfect cell, with its atoms at rest, so a negative one is in the gap and a positive one in the band. A site that has no such form, as one that traps nothing, has no value. A random sample of defects was repeated, across some tens of amorphous oxides of In or Sn with various other cations. From each method's conduction edge, 136 levels lay on average 0.53 eV higher in r²SCAN than in the RPA with G₀W₀'s edge, and 0.38 higher in HSE06 (20 and 14% of G₀W₀'s gap). DD-PBE0's and HISS's differed from the RPA's by 2 and 4% of it (root mean squares), though their gaps are 19 and 23% wider. None of those was a one-electron level, or that of a hydroxyl's own search. Shallow forms may ionise in a larger cell. Nothing that this method gives for defects in this film has been checked against measurements. Against six measured amorphous oxides with Sn or Mg, HSE06's gaps were on average 31% too narrow, and HISS's and DD-PBE0's 12 and 15% off (root mean squares). What follows is of the same method in oxides of In, Ga and Zn alone. We found no measured thermodynamic level or formation energy of this defect in an amorphous film, so those and their trends with composition are unchecked. In crystalline ZnO, r²SCAN makes H on an O site a shallow donor, as is observed. Five of hydrogen's harmonic wavenumbers in crystalline ZnO and In₂O₃ were 5.3% from measured ones in r²SCAN (root mean square, with the stretches' anharmonicity taken out), which just misses our bar of 5%. This defect's two were 8% low and 5% high. HSE06's gap of amorphous InGaZnO₄ is 21% under measured ones, and DD-PBE0's and HISS's are 8 to 9% over."], "members": [{"member": "cell 1, site 124 (In3Zn)", "r²SCAN": -1.02, "HSE06": -0.77, "DD-PBE0": -0.41, "HISS": -0.63, "HSE06, relaxed": -0.74}, {"member": "cell 2, site 101 (In3Al)", "r²SCAN": -0.66, "HSE06": -0.51, "DD-PBE0": -0.16, "HISS": -0.28}, {"member": "cell 3, site 69 (In3Zn)", "r²SCAN": -0.2, "HSE06": 0.02, "DD-PBE0": 0.38, "HISS": 0.21, "HSE06, relaxed": 0.04}, {"member": "cell 3, site 85 (Al2)", "note": "The bare vacancy is shallow in r²SCAN.", "r²SCAN": -2.11, "HSE06": -1.9, "DD-PBE0": -1.55, "HISS": -1.84, "HSE06, relaxed": -1.84}, {"member": "cell 4, site 138 (In3Zn)", "r²SCAN": -0.21, "HSE06": 0.11, "DD-PBE0": 0.5, "HISS": 0.42}, {"member": "cell 5, site 128 (In3)", "r²SCAN": -0.59, "HSE06": -0.38, "DD-PBE0": -0.03, "HISS": -0.28, "HSE06, relaxed": -0.34}, {"member": "cell 5, site 66 (Al2Zn)", "r²SCAN": -1.28, "HSE06": -0.89, "DD-PBE0": -0.48, "HISS": -0.53, "HSE06, relaxed": -0.8}, {"member": "cell 6, site 78 (In2Zn)", "note": "The bare vacancy is shallow in r²SCAN.", "r²SCAN": -0.53, "HSE06": -0.33, "DD-PBE0": -0.02, "HISS": -0.29, "HSE06, relaxed": -0.27}, {"member": "cell 6, site 90 (In3Zn)", "r²SCAN": -0.34, "HSE06": -0.18, "DD-PBE0": 0.17, "HISS": -0.09}], "agreement": {"margin": 0.05, "all methods": {"on_each_member's_sign": {"agree": 4, "disagree": 3, "too_close_to_tell": 2}, "on_each_pair's_order": {"agree": 31, "disagree": 1, "too_close_to_tell": 4}}, "HSE06 against r²SCAN": {"on_each_member's_sign": {"agree": 7, "disagree": 1, "too_close_to_tell": 1}, "on_each_pair's_order": {"agree": 34, "disagree": 0, "too_close_to_tell": 2}, "mean_difference": 0.234, "mean_absolute_difference_as_percent_of_the_mean_size": 30.4, "mean_absolute_difference_in_changes_between_members_as_percent_of_their_mean_size": 12.6}, "DD-PBE0 against r²SCAN": {"on_each_member's_sign": {"agree": 4, "disagree": 3, "too_close_to_tell": 2}, "on_each_pair's_order": {"agree": 34, "disagree": 0, "too_close_to_tell": 2}, "mean_difference": 0.593, "mean_absolute_difference_as_percent_of_the_mean_size": 76.9, "mean_absolute_difference_in_changes_between_members_as_percent_of_their_mean_size": 16.4}, "HISS against r²SCAN": {"on_each_member's_sign": {"agree": 7, "disagree": 2}, "on_each_pair's_order": {"agree": 31, "disagree": 1, "too_close_to_tell": 4}, "mean_difference": 0.403, "mean_absolute_difference_as_percent_of_the_mean_size": 52.3, "mean_absolute_difference_in_changes_between_members_as_percent_of_their_mean_size": 28.7}, "HSE06, relaxed against r²SCAN": {"on_each_member's_sign": {"agree": 5, "disagree": 0, "too_close_to_tell": 1}, "on_each_pair's_order": {"agree": 15, "disagree": 0}, "mean_difference": 0.297, "mean_absolute_difference_as_percent_of_the_mean_size": 31.1, "mean_absolute_difference_in_changes_between_members_as_percent_of_their_mean_size": 10.6}}}, {"quantity": "the energy of filling the same site's vacancy from H₂, from charge +2 to +1, for each H and with electrons at the conduction edge, in eV", "methods_and_checks": ["Plane-wave PAW DFT, in periodic amorphous cells of 52 to 72 metal atoms that a learned potential quenched and r²SCAN relaxed. r²SCAN found the structures, and the hybrids are single points there. DD-PBE0 has 1/ε∞ of exact exchange, and HISS is a double range-separated hybrid. \"HSE06, relaxed\" is no single point, but has each structure converged again in HSE06. At each charge DFT relaxed starting structures about the site, and for a full shell that stayed there a learned potential proposed more. The lowest form at the site was taken, which needn't be the lowest in the cell. Where hops were searched, it then settled, step by step, into any lower minimum that it reaches with its electrons kept, either over less than 0.2 eV or, if that minimum is no hop away, by a way no higher than its lowest hop. Values are for the settled form unless they say otherwise. Only forms with the H on metal were searched, and a hydroxyl beside trapped electrons may lie lower, as one did by 1.1 eV in r²SCAN in a cell of amorphous SnO₂. Further electrons count as the defect's if a metal within 4.2 Å of the H has a good share of them, so their trap may be a new bond beside it. Some starts at −1 moved metals, an O or the H by 1 to 3 Å to make room for one, and how fast such a form arises is unknown. The learned potential followed up only the first round of those starts, and only where that gave a new or lower form. A formation energy has the Fermi level at the conduction edge, counts O from ½O₂ and H from ½H₂ at rest, and has Kumagai and Oba's correction for a charge's images. A level (q/q′) is the Fermi level at which those charges tie. Levels are counted from the same method's conduction edge in the perfect cell, with its atoms at rest, so a negative one is in the gap and a positive one in the band. A site that has no such form, as one that traps nothing, has no value. A random sample of defects was repeated, across some tens of amorphous oxides of In or Sn with various other cations. From each method's conduction edge, 136 levels lay on average 0.53 eV higher in r²SCAN than in the RPA with G₀W₀'s edge, and 0.38 higher in HSE06 (20 and 14% of G₀W₀'s gap). DD-PBE0's and HISS's differed from the RPA's by 2 and 4% of it (root mean squares), though their gaps are 19 and 23% wider. None of those was a one-electron level, or that of a hydroxyl's own search. Shallow forms may ionise in a larger cell. Nothing that this method gives for defects in this film has been checked against measurements. Against six measured amorphous oxides with Sn or Mg, HSE06's gaps were on average 31% too narrow, and HISS's and DD-PBE0's 12 and 15% off (root mean squares). What follows is of the same method in oxides of In, Ga and Zn alone. We found no measured thermodynamic level or formation energy of this defect in an amorphous film, so those and their trends with composition are unchecked. In crystalline ZnO, r²SCAN makes H on an O site a shallow donor, as is observed. Five of hydrogen's harmonic wavenumbers in crystalline ZnO and In₂O₃ were 5.3% from measured ones in r²SCAN (root mean square, with the stretches' anharmonicity taken out), which just misses our bar of 5%. This defect's two were 8% low and 5% high. HSE06's gap of amorphous InGaZnO₄ is 21% under measured ones, and DD-PBE0's and HISS's are 8 to 9% over."], "members": [{"member": "cell 1, site 124 (In3Zn)", "r²SCAN": 0.01, "HSE06": -0.14, "DD-PBE0": -0.55, "HISS": -0.6, "HSE06, relaxed": -0.17}, {"member": "cell 2, site 101 (In3Al)", "r²SCAN": 0.34, "HSE06": 0.24, "DD-PBE0": -0.18, "HISS": -0.17, "HSE06, relaxed": 0.21}, {"member": "cell 3, site 69 (In3Zn)", "r²SCAN": -0.36, "HSE06": -0.65, "DD-PBE0": -1.06, "HISS": -1.18, "HSE06, relaxed": -0.69}, {"member": "cell 3, site 85 (Al2)", "r²SCAN": 0.11, "HSE06": 0.03, "DD-PBE0": -0.37, "HISS": -0.33, "HSE06, relaxed": 0.0}, {"member": "cell 4, site 138 (In3Zn)", "r²SCAN": -0.14, "HSE06": -0.25, "DD-PBE0": -0.66, "HISS": -0.7}, {"member": "cell 5, site 128 (In3)", "r²SCAN": -0.49, "HSE06": -0.68, "DD-PBE0": -1.11, "HISS": -1.16, "HSE06, relaxed": -0.72}, {"member": "cell 5, site 66 (Al2Zn)", "r²SCAN": -0.29, "HSE06": -0.32, "DD-PBE0": -0.71, "HISS": -0.65, "HSE06, relaxed": -0.38}, {"member": "cell 6, site 78 (In2Zn)", "r²SCAN": 0.83, "HSE06": 0.8, "DD-PBE0": 0.42, "HISS": 0.55, "HSE06, relaxed": 0.78}, {"member": "cell 6, site 90 (In3Zn)", "r²SCAN": -0.25, "HSE06": -0.56, "DD-PBE0": -0.98, "HISS": -1.07, "HSE06, relaxed": -0.58}], "agreement": {"margin": 0.05, "all methods": {"on_each_member's_sign": {"agree": 6, "disagree": 2, "too_close_to_tell": 1}, "on_each_pair's_order": {"agree": 32, "disagree": 0, "too_close_to_tell": 4}}, "HSE06 against r²SCAN": {"on_each_member's_sign": {"agree": 7, "disagree": 0, "too_close_to_tell": 2}, "on_each_pair's_order": {"agree": 34, "disagree": 0, "too_close_to_tell": 2}, "mean_difference": -0.143, "mean_absolute_difference_as_percent_of_the_mean_size": 45.7, "mean_absolute_difference_in_changes_between_members_as_percent_of_their_mean_size": 25.7}, "DD-PBE0 against r²SCAN": {"on_each_member's_sign": {"agree": 6, "disagree": 2, "too_close_to_tell": 1}, "on_each_pair's_order": {"agree": 33, "disagree": 0, "too_close_to_tell": 3}, "mean_difference": -0.551, "mean_absolute_difference_as_percent_of_the_mean_size": 175.9, "mean_absolute_difference_in_changes_between_members_as_percent_of_their_mean_size": 28.9}, "HISS against r²SCAN": {"on_each_member's_sign": {"agree": 6, "disagree": 2, "too_close_to_tell": 1}, "on_each_pair's_order": {"agree": 32, "disagree": 0, "too_close_to_tell": 4}, "mean_difference": -0.563, "mean_absolute_difference_as_percent_of_the_mean_size": 179.8, "mean_absolute_difference_in_changes_between_members_as_percent_of_their_mean_size": 48.6}, "HSE06, relaxed against r²SCAN": {"on_each_member's_sign": {"agree": 6, "disagree": 0, "too_close_to_tell": 2}, "on_each_pair's_order": {"agree": 26, "disagree": 0, "too_close_to_tell": 2}, "mean_difference": -0.181, "mean_absolute_difference_as_percent_of_the_mean_size": 54.1, "mean_absolute_difference_in_changes_between_members_as_percent_of_their_mean_size": 25.1}}}, {"quantity": "the barrier of the lowest hop found at charge +1 (H moves among the metals), in eV", "methods_and_checks": ["Plane-wave PAW DFT, in periodic amorphous cells of 52 to 72 metal atoms that a learned potential quenched and r²SCAN relaxed. r²SCAN found the structures, and the hybrids are single points there. DD-PBE0 has 1/ε∞ of exact exchange, and HISS is a double range-separated hybrid. \"HSE06, relaxed\" is no single point, but has each structure converged again in HSE06. At each charge DFT relaxed starting structures about the site, and for a full shell that stayed there a learned potential proposed more. The lowest form at the site was taken, which needn't be the lowest in the cell. Where hops were searched, it then settled, step by step, into any lower minimum that it reaches with its electrons kept, either over less than 0.2 eV or, if that minimum is no hop away, by a way no higher than its lowest hop. Values are for the settled form unless they say otherwise. Only forms with the H on metal were searched, and a hydroxyl beside trapped electrons may lie lower, as one did by 1.1 eV in r²SCAN in a cell of amorphous SnO₂. Further electrons count as the defect's if a metal within 4.2 Å of the H has a good share of them, so their trap may be a new bond beside it. Some starts at −1 moved metals, an O or the H by 1 to 3 Å to make room for one, and how fast such a form arises is unknown. The learned potential followed up only the first round of those starts, and only where that gave a new or lower form. A hop moves an O or H by over 1.5 Å to another site, or changes what an H is bonded to. It keeps any trapped electrons at every minimum and saddle on its way, and in r²SCAN has a barrier back of at least 0.15 eV. Its barrier is r²SCAN's highest saddle over the start, with no zero-point energy or correction for images. Where it has several, those within 0.1 eV of that one were tested too, and some lower ones, as where its prefactor is large. Its rate adds the waiting time over any of them that lengthens the wait by a quarter or more in some method. An untested one may still be the slowest. A rate is along that one way, and counts no time in any minimum but the start. A hop's end may fall further. A single hop may be undone, so these aren't the activation energies of diffusion. A hop is a site's lowest of its sort in r²SCAN, even where the defect would sooner ionise. A site has no value where none of that sort was converged, and may have none where its search suggests a lower one, so those that have one needn't be typical. Nor has it one in a method in which the hop is shallow, with a filled level at its start or a counted saddle over the conduction edge or within 0.3 eV of it. A random sample of defects was repeated, across some tens of amorphous oxides of In or Sn with various other cations. Against the RPA at the same structures, 227 barriers differed by 14% of their mean in r²SCAN, 8% in HSE06, 7% in DD-PBE0 and 18% in HISS (root mean squares). On average r²SCAN's were 7% lower, and HISS's 7% higher. The following tests are of the same methods in amorphous In–Ga–Zn oxides, and not in this film. Converged again in cells eight times as large, in r²SCAN at the lower cutoff, 61 barriers moved by 0.10 eV (root mean square; 12% of their mean), and most where the defect rearranges the film widely. Nine more had saddles whose filled level lay over r²SCAN's conduction edge or within 0.3 eV of it, and at least four of those ionised. Even with their electrons kept at the defect, the nine fell by 25% on average (17% in HSE06 at those structures), and two by over 75%. Nothing that this method gives for defects in this film has been checked against measurements. Against six measured amorphous oxides with Sn or Mg, HSE06's gaps were on average 31% too narrow, and HISS's and DD-PBE0's 12 and 15% off (root mean squares). What follows is of the same method in oxides of In, Ga and Zn alone. We found no measured barrier or rate that is known to be this defect's, so these values are unchecked. Models of films' anneals and transistors' drift that were built on like calculations have missed their tests against measurements."], "members": [{"member": "cell 1, site 124 (In3Zn)", "r²SCAN": 1.35, "HSE06": 1.37, "DD-PBE0": 1.38, "HISS": 1.51, "HSE06, relaxed": 1.37}, {"member": "cell 1, site 139 (In3Zn)", "note": "Its defect led to a lower form of the cell.", "r²SCAN": 1.81, "HSE06": 1.72, "DD-PBE0": 1.72, "HISS": 1.7, "HSE06, relaxed": 1.7}, {"member": "cell 2, site 101 (In3Al)", "r²SCAN": 0.34, "HSE06": 0.43, "DD-PBE0": 0.44, "HISS": 0.47, "HSE06, relaxed": 0.43}, {"member": "cell 3, site 69 (In3Zn)", "r²SCAN": 1.75, "HSE06": 1.91, "DD-PBE0": 1.93, "HISS": 2.12, "HSE06, relaxed": 1.9}, {"member": "cell 3, site 85 (Al2)", "r²SCAN": 1.05, "HSE06": 1.06, "DD-PBE0": 1.09, "HISS": 1.2, "HSE06, relaxed": 1.07}, {"member": "cell 4, site 86 (InZn3)", "r²SCAN": 1.26, "HSE06": 1.28, "DD-PBE0": 1.3, "HISS": 1.4, "HSE06, relaxed": 1.29}, {"member": "cell 5, site 128 (In3)", "note": "In r²SCAN it would probably ionise first.", "r²SCAN": 2.04, "HSE06": 2.1, "DD-PBE0": 2.12, "HISS": 2.24, "HSE06, relaxed": 2.12}, {"member": "cell 6, site 78 (In2Zn)", "r²SCAN": 0.62, "HSE06": 0.59, "DD-PBE0": 0.59, "HISS": 0.6, "HSE06, relaxed": 0.59}, {"member": "cell 6, site 90 (In3Zn)", "r²SCAN": 1.72, "HSE06": 1.71, "DD-PBE0": 1.7, "HISS": 1.6, "HSE06, relaxed": 1.72}], "agreement": {"margin": 0.05, "all methods": {"on_each_member's_sign": {"agree": 9, "disagree": 0}, "on_each_pair's_order": {"agree": 33, "disagree": 1, "too_close_to_tell": 2}}, "HSE06 against r²SCAN": {"on_each_member's_sign": {"agree": 9, "disagree": 0}, "on_each_pair's_order": {"agree": 33, "disagree": 1, "too_close_to_tell": 2}, "mean_difference": 0.0256, "mean_absolute_difference_as_percent_of_the_mean_size": 4.1, "mean_absolute_difference_in_changes_between_members_as_percent_of_their_mean_size": 12.3}, "DD-PBE0 against r²SCAN": {"on_each_member's_sign": {"agree": 9, "disagree": 0}, "on_each_pair's_order": {"agree": 33, "disagree": 1, "too_close_to_tell": 2}, "mean_difference": 0.0367, "mean_absolute_difference_as_percent_of_the_mean_size": 5.1, "mean_absolute_difference_in_changes_between_members_as_percent_of_their_mean_size": 13.7}, "HISS against r²SCAN": {"on_each_member's_sign": {"agree": 9, "disagree": 0}, "on_each_pair's_order": {"agree": 34, "disagree": 1, "too_close_to_tell": 1}, "mean_difference": 0.1, "mean_absolute_difference_as_percent_of_the_mean_size": 11.7, "mean_absolute_difference_in_changes_between_members_as_percent_of_their_mean_size": 26.7}, "HSE06, relaxed against r²SCAN": {"on_each_member's_sign": {"agree": 9, "disagree": 0}, "on_each_pair's_order": {"agree": 33, "disagree": 1, "too_close_to_tell": 2}, "mean_difference": 0.0278, "mean_absolute_difference_as_percent_of_the_mean_size": 4.4, "mean_absolute_difference_in_changes_between_members_as_percent_of_their_mean_size": 12.8}}}, {"quantity": "the barrier of the lowest hop found at charge +1 (from H on metal to a hydroxyl), in eV", "methods_and_checks": ["Plane-wave PAW DFT, in periodic amorphous cells of 52 to 72 metal atoms that a learned potential quenched and r²SCAN relaxed. r²SCAN found the structures, and the hybrids are single points there. DD-PBE0 has 1/ε∞ of exact exchange, and HISS is a double range-separated hybrid. \"HSE06, relaxed\" is no single point, but has each structure converged again in HSE06. At each charge DFT relaxed starting structures about the site, and for a full shell that stayed there a learned potential proposed more. The lowest form at the site was taken, which needn't be the lowest in the cell. Where hops were searched, it then settled, step by step, into any lower minimum that it reaches with its electrons kept, either over less than 0.2 eV or, if that minimum is no hop away, by a way no higher than its lowest hop. Values are for the settled form unless they say otherwise. Only forms with the H on metal were searched, and a hydroxyl beside trapped electrons may lie lower, as one did by 1.1 eV in r²SCAN in a cell of amorphous SnO₂. Further electrons count as the defect's if a metal within 4.2 Å of the H has a good share of them, so their trap may be a new bond beside it. Some starts at −1 moved metals, an O or the H by 1 to 3 Å to make room for one, and how fast such a form arises is unknown. The learned potential followed up only the first round of those starts, and only where that gave a new or lower form. A hop moves an O or H by over 1.5 Å to another site, or changes what an H is bonded to. It keeps any trapped electrons at every minimum and saddle on its way, and in r²SCAN has a barrier back of at least 0.15 eV. Its barrier is r²SCAN's highest saddle over the start, with no zero-point energy or correction for images. Where it has several, those within 0.1 eV of that one were tested too, and some lower ones, as where its prefactor is large. Its rate adds the waiting time over any of them that lengthens the wait by a quarter or more in some method. An untested one may still be the slowest. A rate is along that one way, and counts no time in any minimum but the start. A hop's end may fall further. A single hop may be undone, so these aren't the activation energies of diffusion. A hop is a site's lowest of its sort in r²SCAN, even where the defect would sooner ionise. A site has no value where none of that sort was converged, and may have none where its search suggests a lower one, so those that have one needn't be typical. Nor has it one in a method in which the hop is shallow, with a filled level at its start or a counted saddle over the conduction edge or within 0.3 eV of it. A random sample of defects was repeated, across some tens of amorphous oxides of In or Sn with various other cations. Against the RPA at the same structures, 227 barriers differed by 14% of their mean in r²SCAN, 8% in HSE06, 7% in DD-PBE0 and 18% in HISS (root mean squares). On average r²SCAN's were 7% lower, and HISS's 7% higher. The following tests are of the same methods in amorphous In–Ga–Zn oxides, and not in this film. Converged again in cells eight times as large, in r²SCAN at the lower cutoff, 61 barriers moved by 0.10 eV (root mean square; 12% of their mean), and most where the defect rearranges the film widely. Nine more had saddles whose filled level lay over r²SCAN's conduction edge or within 0.3 eV of it, and at least four of those ionised. Even with their electrons kept at the defect, the nine fell by 25% on average (17% in HSE06 at those structures), and two by over 75%. Nothing that this method gives for defects in this film has been checked against measurements. Against six measured amorphous oxides with Sn or Mg, HSE06's gaps were on average 31% too narrow, and HISS's and DD-PBE0's 12 and 15% off (root mean squares). What follows is of the same method in oxides of In, Ga and Zn alone. We found no measured barrier or rate that is known to be this defect's, so these values are unchecked. Models of films' anneals and transistors' drift that were built on like calculations have missed their tests against measurements."], "members": [{"member": "cell 1, site 124 (In3Zn)", "r²SCAN": 1.6, "HSE06": 1.67, "DD-PBE0": 1.71, "HISS": 1.92, "HSE06, relaxed": 1.66}, {"member": "cell 1, site 139 (In3Zn)", "note": "Its defect led to a lower form of the cell.", "r²SCAN": 0.87, "HSE06": 0.96, "DD-PBE0": 1.0, "HISS": 1.2, "HSE06, relaxed": 0.97}, {"member": "cell 2, site 101 (In3Al)", "r²SCAN": 1.05, "HSE06": 1.07, "DD-PBE0": 1.1, "HISS": 1.23, "HSE06, relaxed": 1.06}, {"member": "cell 2, site 83 (In2Zn)", "r²SCAN": 0.62, "HSE06": 0.65, "DD-PBE0": 0.68, "HISS": 0.81, "HSE06, relaxed": 0.66}, {"member": "cell 3, site 69 (In3Zn)", "r²SCAN": 0.39, "HSE06": 0.33, "DD-PBE0": 0.37, "HISS": 0.52, "HSE06, relaxed": 0.32}, {"member": "cell 3, site 85 (Al2)", "r²SCAN": 1.38, "HSE06": 1.36, "DD-PBE0": 1.39, "HISS": 1.62, "HSE06, relaxed": 1.35}, {"member": "cell 4, site 138 (In3Zn)", "r²SCAN": 0.83, "HSE06": 0.9, "DD-PBE0": 0.94, "HISS": 1.17}, {"member": "cell 4, site 86 (InZn3)", "r²SCAN": 1.04, "HSE06": 1.08, "DD-PBE0": 1.12, "HISS": 1.31, "HSE06, relaxed": 1.09}, {"member": "cell 5, site 128 (In3)", "note": "In r²SCAN it would probably ionise first.", "r²SCAN": 1.18, "HSE06": 1.21, "DD-PBE0": 1.25, "HISS": 1.42, "HSE06, relaxed": 1.22}, {"member": "cell 5, site 66 (Al2Zn)", "r²SCAN": 2.06, "HSE06": 2.15, "DD-PBE0": 2.19, "HISS": 2.34, "HSE06, relaxed": 2.15}, {"member": "cell 6, site 78 (In2Zn)", "r²SCAN": 0.5, "HSE06": 0.52, "DD-PBE0": 0.54, "HISS": 0.6, "HSE06, relaxed": 0.52}, {"member": "cell 6, site 90 (In3Zn)", "r²SCAN": 1.12, "HSE06": 1.19, "DD-PBE0": 1.24, "HISS": 1.49, "HSE06, relaxed": 1.2}], "agreement": {"margin": 0.05, "all methods": {"on_each_member's_sign": {"agree": 12, "disagree": 0}, "on_each_pair's_order": {"agree": 62, "disagree": 1, "too_close_to_tell": 3}}, "HSE06 against r²SCAN": {"on_each_member's_sign": {"agree": 12, "disagree": 0}, "on_each_pair's_order": {"agree": 63, "disagree": 0, "too_close_to_tell": 3}, "mean_difference": 0.0375, "mean_absolute_difference_as_percent_of_the_mean_size": 4.8, "mean_absolute_difference_in_changes_between_members_as_percent_of_their_mean_size": 9.3}, "DD-PBE0 against r²SCAN": {"on_each_member's_sign": {"agree": 12, "disagree": 0}, "on_each_pair's_order": {"agree": 63, "disagree": 0, "too_close_to_tell": 3}, "mean_difference": 0.0742, "mean_absolute_difference_as_percent_of_the_mean_size": 7.4, "mean_absolute_difference_in_changes_between_members_as_percent_of_their_mean_size": 10.4}, "HISS against r²SCAN": {"on_each_member's_sign": {"agree": 12, "disagree": 0}, "on_each_pair's_order": {"agree": 62, "disagree": 1, "too_close_to_tell": 3}, "mean_difference": 0.249, "mean_absolute_difference_as_percent_of_the_mean_size": 23.7, "mean_absolute_difference_in_changes_between_members_as_percent_of_their_mean_size": 18.6}, "HSE06, relaxed against r²SCAN": {"on_each_member's_sign": {"agree": 11, "disagree": 0}, "on_each_pair's_order": {"agree": 53, "disagree": 0, "too_close_to_tell": 2}, "mean_difference": 0.0355, "mean_absolute_difference_as_percent_of_the_mean_size": 5.0, "mean_absolute_difference_in_changes_between_members_as_percent_of_their_mean_size": 10.4}}}]}